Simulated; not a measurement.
{"formula": "Sc4Rh2Ga", "space_group": "R-3m", "property": "electric field gradients and quadrupole couplings", "method": {"name": "r²SCAN", "program": "dft", "known_error": "In our tests on 74 crystals, 83 quadrupole couplings of various elements lay typically 10% from the measured ones, and within 25% four times in five, though small ones can be far off."}, "notes": ["The gradients are for atoms at rest. Vzz is the tensor's principal value of largest size. A coupling is the size of eQVzz/h, for the isotope's tabulated quadrupole moment Q (Stone, IAEA, INDC(NDS)-0833, 2021). A site's number counts its element's sites in the structure's order."], "caution": "Some of these results are doubtful; see the notes after them.", "structure": {"cell": {"a": 4.587, "c": 22.036}, "sites": [["Sc", "6c", 0, 0, 0.1299], ["Sc", "6c", 0, 0, 0.3825], ["Rh", "6c", 0, 0, 0.2538], ["Ga", "3a", 0, 0, 0]], "relaxed_in": "r²SCAN", "starting_structure": "a calculated one from the Alexandria database"}, "values": {"sites": {"Sc1": {"Vzz_1e21_V_per_m2": -3.23, "asymmetry": 0.0, "isotope": "45Sc", "quadrupole_coupling_size_MHz": 17.2, "highest_NQR_line_MHz": 3.69}, "Sc2": {"Vzz_1e21_V_per_m2": 2.74, "asymmetry": 0.0, "isotope": "45Sc", "quadrupole_coupling_size_MHz": 14.6, "highest_NQR_line_MHz": 3.13}, "Rh": {"Vzz_1e21_V_per_m2": 0.56, "asymmetry": 0.0}, "Ga": {"Vzz_1e21_V_per_m2": -1.3, "asymmetry": 0.0, "Vzz_axis": "along c (towards a neighbouring Sc)", "isotope": "69Ga", "quadrupole_coupling_size_MHz": 5.36, "highest_NQR_line_MHz": 2.68}}}, "ground_state": {"method": "r²SCAN", "program": "dft", "energy_above_hull_meV_per_atom": 96, "magnetic_order": "none"}, "notes_on_the_results": {"notes": ["By Löwdin's projections, Ga's p orbital along the axis of Vzz holds 1.00 electrons, and the two across it 0.97 each on average. These counts move charge from anions to cations, so they compare only between sites with like neighbours, and to about 0.03 electron. In our tests an imbalance of under 0.2 electron followed the gradient poorly.", "At Sc1, Sc2 and Rh, a coarser mesh of k-points may change the gradient by up to a quarter, or by 0.04 × 10²¹ V/m² where it is small."]}, "run_times": {"this_property": ["r²SCAN single point with electric field gradients (7 atoms, 2,916 k-points): 11 s on 16 vCPUs (AMD EPYC).", "r²SCAN single point with electric field gradients (7 atoms, 1,372 k-points): 28 s on 4 vCPUs (Intel Xeon).", "r²SCAN single point (7 atoms, 864 k-points): 19 s on 4 vCPUs (AMD EPYC).", "Together these used 6.1 vCPU-minutes."]}}